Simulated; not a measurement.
{"formula": "ScInS2", "space_group": "R-3m", "property": "point defect", "of": {"defect": "Sn on In's site"}, "method": {"name": "r²SCAN supercell at one k-point, searched from several starting structures in PBEsol, corrected for its size, and set against HSE06's band edges", "program": "VASP 6.6.1, with our DFT code for the band edges and the permittivity, and pydefect 0.10.1 for the correction"}, "notes": ["Charges from +1 to −3 were calculated, in a supercell of 48 atoms whose images lie 10.8 Å apart. There, at one mean-value k-point, away from Γ, VASP relaxed 23 defect structures with PBEsol, and then, with r²SCAN, the best at each charge that the defect held. A relaxation stops, often at its first step in the second functional, once it is predicted to gain under 4 meV more in the first or 8 meV in the second, and that gain is counted. One that runs out of steps may have up to 50 meV left. The size correction (after Kumagai and Oba) uses a static permittivity of 44 to 119 by axis.", "Only the nearest neighbours are listed, so longer bonds may be left out."], "caution": "Some of these results are doubtful; see the notes after them.", "values": {"host_band_gap_eV": 0.83, "stable_charges": [1, -3], "transition_levels": [{"charges": "+1/-3", "above_valence_band_eV": 0.55, "below_conduction_band_eV": 0.28}], "formation_energy_with_fermi_level_at_valence_band_top_eV": {"+1": 0.55, "0": 1.28, "-1": 1.85, "-2": 2.35, "-3": 2.75}, "formation_energy_with_fermi_level_in_mid_gap_eV": 0.96, "growth_for_these_energies": {"favours_the_defect": "most", "chemical_potentials_from_elements_at_0_K_eV": {"Sn": -0.27, "In": 0.0}, "in_equilibrium_with": ["the phases into which the crystal would decompose, in its place", "elemental In", "solid InS (structure by analogy)", "solid In₄SnS₄ from the Materials Project"]}, "capture_of_a_carrier": {"charge_before": -2, "captures": "electron", "zero_phonon_line_eV": 0.43, "relaxation_energy_eV": 0.32, "mean_phonon_energy_meV": 16, "huang_rhys_factor": 20.0, "classical_barrier_to_nonradiative_capture_eV": 0.01, "emission_peak_if_radiative_eV": null, "emission_width_at_300_K_eV": null}}, "structure": {"cell": {"a": 3.753, "c": 22.289}, "sites": [["Sc", "3a", 0, 0, 0], ["In", "3b", 0, 0, 0.5], ["S", "6c", 0, 0, 0.2691]], "relaxed_in": "r²SCAN", "starting_structure": "a calculated one from the Alexandria database"}, "ground_state": {"method": "r²SCAN", "program": "our DFT code", "energy_above_hull_meV_per_atom": 49, "magnetic_order": "none"}, "notes_on_the_results": {"notes": ["Aligned by the mean electrostatic potential, HSE06's valence-band top lies 0.18 eV below r²SCAN's, and its conduction-band bottom 0.04 eV above r²SCAN's, whose gap is 0.62 eV with the supercell's settings. Unless it is said below, a deep level stays put while those edges move, so its depth changes by that edge's shift.", "The level (+1/−3) takes more than one electron at once (negative U), and there the charge 0 lies 0.18 eV higher, −1 lies 0.20 eV higher and −2 lies 0.15 eV higher.", "At a charge of +1, it has 3 S at 2.62 Å and 6 In at 3.90 to 3.92 Å, where In had 6 S at 3.15 Å and 6 In at 3.75 Å (of which 3 S are now 3.65 Å away), and lies 0.7 Å off the site. At a charge of −3, it has 3 S at 2.58 to 3.23 Å and 4 In at 2.94 to 3.84 Å, where In had 6 S at 3.15 Å and 6 In at 3.75 Å (of which 2 In are now 5.30 to 5.34 Å away and 3 S are now 3.77 to 4.49 Å away), and lies 1.7 Å off the site.", "These energies put the crystal 49 meV per atom above its competing phases of other formulas, so it is taken as level with them, which narrows the chemical potentials' range or fixes them.", "At a charge of −2 the defect can capture an electron from the conduction-band bottom, which frees 0.43 eV. The atoms then move, by 5.5 amu^½ Å in mass-weighted distance, and give 0.32 eV to phonons, so the emission peaks at 0.11 eV. Of that relaxation, 0.12 eV is the correction for the cell's size, mostly for the ions' polarisation beyond it. The motion and its forces are only those within the cell. By the forces that set off that motion, the phonons' mean energy is 16 meV, and so the Huang–Rhys factor is 20. That makes the band 0.17 eV wide at half its height in the cold, and 0.31 eV at 300 K. The two states' parabolas cross 0.01 eV up, which is the classical barrier to capture without light. Any error in HSE06's gap passes into these energies. This capture is at the level (−2/−3), 0.40 eV above the valence-band top and 0.43 eV below the conduction-band bottom. That isn't among the levels above, since the state at a charge of −2 misses being stable by 0.15 eV where it comes nearest. In that state, with one unpaired electron and 35% of the atoms' spin on one Sn and one In, it has 3 S at 2.63 to 3.11 Å and 4 In at 3.03 to 3.89 Å, where In had 6 S at 3.15 Å and 6 In at 3.75 Å (of which 2 In are now 5.16 Å away and 3 S are now 3.83 to 4.39 Å away), and lies 1.6 Å off the site. Stiff modes rule the phonons' mean energy, so the Huang–Rhys factor is a lower bound. By these energies so much of what the capture frees goes to phonons that it would hardly give light, so its peak and width are only for information. In our tests in GaN, this method's emission peaks were 0.15 to 0.9 eV too low.", "That near the conduction-band bottom, and at so high a charge, (+1/−3) may not lie in the gap at all, given the error of the correction for the cell's size.", "The remaining notes are on the crystal's structure and ground state.", "Another structure of this formula, one built by analogy with a form of TlScS₂, in space group P6_3/mmc, lies 7 meV per atom below the crystal.", "At its size, the gap in r²SCAN is typically 20 to 40% too narrow, by our tests, and can be under half the real one."], "on_the_method": {"known_error": "Twenty donors' levels were 0.15 eV from measured ones on average, but the seven deeper than 0.1 eV were 0.4 off and the worst 1.4; formation energies were 0.5 eV off for Schottky and Frenkel pairs, nearly all in halides, and a like calculation of neutral oxygen vacancies was 0.8 eV off."}}, "run_times": {"this_property": ["Our DFT code, r²SCAN single point, 2 runs (4 atoms): 4 s (100 k-points) and 4 s (400 k-points) on 4 vCPUs (Intel Xeon).", "Our DFT code, HSE06 single point with band energies (4 atoms, 196 k-points, bands at 2 k-points): 23 s on 16 vCPUs (Intel Xeon).", "Our DFT code, r²SCAN single point with band energies (4 atoms, 256 k-points, bands at 4 k-points): 4 s on 4 vCPUs (Intel Xeon).", "Our DFT code, r²SCAN DFPT Γ-point phonons, permittivity and Born charges with their ground state (4 atoms, 196 k-points, further k-points of its own for the field's response): 45 s on 4 vCPUs (Intel Xeon).", "Our DFT code, r²SCAN DFPT Γ-point phonons with their ground state (4 atoms, 722 k-points): 26 s on 16 vCPUs (Intel Xeon).", "pydefect, finite-size charge corrections, 27 runs: 2 to 3 s each on 4 vCPUs, summing to 62 s.", "Its runs, timed or not, include those on the perfect crystal, and any on an element, but not those behind its hull of competing phases."]}}